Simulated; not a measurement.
{"formula": "La2Al2I", "space_group": "P6_3/mmc", "property": "electric field gradients and quadrupole couplings", "method": {"name": "r²SCAN+rVV10", "program": "dft", "known_error": "In our tests on 74 crystals, 83 quadrupole couplings of various elements lay typically 10% from the measured ones, and within 25% four times in five, though small ones can be far off."}, "notes": ["The gradients are for atoms at rest. Vzz is the tensor's principal value of largest size. A coupling is the size of eQVzz/h, for the isotope's tabulated quadrupole moment Q (Stone, IAEA, INDC(NDS)-0833, 2021).", "Spin–orbit coupling is left out, which can move the gradients at and beside I. In our tests it moved some heavy elements' by next to nothing, and Bi's in Bi₂Se₃ by over half."], "caution": "Some of these results are doubtful; see the notes after them.", "structure": {"cell": {"a": 4.382, "c": 17.659}, "sites": [["La", "4e", 0, 0, 0.1192], ["Al", "4f", "1/3", "2/3", 0.5064], ["I", "2c", "1/3", "2/3", 0.25]], "relaxed_in": "r²SCAN+rVV10", "starting_structure": "a measured one from the Crystallography Open Database"}, "values": {"sites": {"La": {"Vzz_1e21_V_per_m2": 1.96, "asymmetry": 0.0, "isotope": "139La", "quadrupole_coupling_size_MHz": 9.76, "highest_NQR_line_MHz": 2.09}, "Al": {"Vzz_1e21_V_per_m2": -0.14, "asymmetry": 0.0, "isotope": "27Al", "quadrupole_coupling_size_MHz": 0.493, "highest_NQR_line_MHz": 0.148}, "I": {"Vzz_1e21_V_per_m2": 1.01, "asymmetry": 0.0, "Vzz_axis": "along c", "isotope": "127I", "quadrupole_coupling_size_MHz": 16.7, "highest_NQR_line_MHz": 5.02}}}, "ground_state": {"method": "r²SCAN+rVV10", "program": "dft", "energy_above_hull_meV_per_atom": 0, "magnetic_order": "none"}, "notes_on_the_results": {"notes": ["At I, a coarser mesh of k-points changes the gradient by 11%.", "By Löwdin's projections, I's p orbital along the axis of Vzz holds 1.69 electrons, and the two across it 1.74 each on average. These counts move charge from anions to cations, so they compare only between sites with like neighbours, and to about 0.03 electron. In our tests an imbalance of under 0.2 electron followed the gradient poorly.", "At La and Al, a coarser mesh of k-points may change the gradient by up to a quarter, or by 0.04 × 10²¹ V/m² where it is small."]}, "run_times": {"this_property": ["r²SCAN+rVV10 single point with electric field gradients, 2 runs (10 atoms): 7 s (900 k-points) and 13 s (1,805 k-points) on 16 vCPUs (AMD EPYC).", "r²SCAN+rVV10 single point (10 atoms, 363 k-points): 19 s on 4 vCPUs (AMD EPYC).", "Together these used 6.6 vCPU-minutes."]}}